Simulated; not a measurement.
{"formula": "YCoSi", "space_group": "P4/nmm", "property": "magnetic ordering temperature, exchange couplings and magnons", "method": {"name": "r²SCAN linear response, with a classical Monte Carlo", "program": "The DFT code and UppASD 6.0.2"}, "notes": ["These values belong to the calculated collinear order, which may well not be the real one, and another order would have others.", "The spins are turned slightly, with all the electrons free to relax, and the energy is mapped on E = −Σ J e·e over pairs of unit vectors, so a positive J favours parallel spins.", "The model leaves out anisotropy, which can hold a collinear order against a small gain.", "The Curie–Weiss temperature is much rougher than an ordering temperature, and can have the wrong sign where couplings compete.", "A coupling's neighbours are the number of such pairs that an atom of its first site has, on average.", "The remaining notes are on the crystal's structure and ground state.", "r²SCAN can give a metal moments that are too large, or that the real one lacks, and can choose the wrong order."], "caution": "Some of these results are doubtful; see the notes after them.", "values": {"neel_temperature_K": null, "mean_field_temperature_K": null, "curie_weiss_temperature_K": -134, "model_keeps_the_order": false, "magnon_bandwidth_meV": null, "mean_spins_with_what_they_induce_μB": {"Co": 0.72}, "chief_couplings": [{"pair": "Co–Co", "distance_Å": 2.84, "neighbours": 2, "spins": "parallel", "J_meV": 16.5}, {"pair": "Co–Co", "distance_Å": 2.84, "neighbours": 2, "spins": "opposed", "J_meV": -16.0}, {"pair": "Co–Co", "distance_Å": 4.02, "neighbours": 4, "spins": "opposed", "J_meV": -3.9}, {"pair": "Co–Co", "distance_Å": 5.68, "neighbours": 2, "spins": "parallel", "J_meV": 3.5}, {"pair": "Co–Co", "distance_Å": 5.68, "neighbours": 2, "spins": "parallel", "J_meV": -0.2}, {"pair": "Co–Co", "distance_Å": 6.35, "neighbours": 4, "spins": "opposed", "J_meV": -2.5}, {"pair": "Co–Co", "distance_Å": 6.35, "neighbours": 4, "spins": "parallel", "J_meV": -1.0}, {"pair": "Co–Co", "distance_Å": 6.52, "neighbours": 2, "spins": "parallel", "J_meV": 2.8}, {"pair": "Co–Co", "distance_Å": 7.11, "neighbours": 4, "spins": "parallel", "J_meV": -1.2}, {"pair": "Co–Co", "distance_Å": 7.11, "neighbours": 4, "spins": "opposed", "J_meV": -0.7}, {"pair": "Co–Co", "distance_Å": 8.04, "neighbours": 4, "spins": "parallel", "J_meV": -1.5}]}, "structure": {"origin_choice": 2, "cell": {"a": 4.018, "c": 6.519}, "sites": [["Y", "2c", 0.25, 0.25, 0.3148], ["Co", "2a", 0.75, 0.25, 0], ["Si", "2c", 0.25, 0.25, 0.8149]], "relaxed_in": "r²SCAN", "starting_structure": "a calculated one from the Open Quantum Materials Database"}, "ground_state": {"method": "r²SCAN", "program": "dft", "energy_above_hull_meV_per_atom": 0, "magnetic_order": "antiferromagnetic"}, "notes_on_the_results": {"notes": ["In this calculation it is a metal.", "All of one atom's couplings add up to: Co +96.1 meV. In such a sum each counts as positive where it favours this order. The model fades them out between 12 and 24 Å, and each sum is of the faded ones, though the chief couplings are given whole. Pairs that the crystal's symmetry relates have different couplings in this order, which no Heisenberg model on a rigid lattice would give. One cause may be that the order strains the cell, so that the pairs' lengths differ from those listed by up to 0.06 Å. The couplings are therefore averaged for all but the magnons, and then add up to: Co +26.4 meV. In the model, parallel spins lie 31 meV per spin above this order, with the structure held.", "Cooled in UppASD, the model ends in another collinear order, 6.5 meV per spin below this order. That gain is 32.9% of the cooled state's energy. In that state the Co–Co pairs at 4.02 Å that are opposed in this order have a mean cosine of +1.00, and the Co–Co pairs at 6.35 Å that are parallel in this order have a mean cosine of −1.00.", "In a classical Monte Carlo (UppASD) the cooled state orders at 135 K, against 152 K in mean field. Since that state isn't the collinear order that was calculated, neither of its temperatures is given as a value. Couplings from small turns may not hold so far from the calculated order, so they suggest only that turning some spins would lower it. Moments this small change their size as they turn, which the model leaves out, so the temperatures may be wrong by a factor of two or more.", "The response is on a k-mesh of 432 points, with a smearing of 0.1 eV.", "A metal's distant couplings converge slowly. In our test on 142 metals of up to 16 atoms, by the force theorem, a k-mesh 1.5 times as fine, with the couplings faded out by 36 Å, changed the mean-field temperature by a median 1%. It changed those stiffnesses and magnon speeds that we would give as values by a median 3%, and one in ten by over 14%, and it reversed the order's stability against small turns in 9 of the metals.", "The remaining notes are on the crystal's structure and ground state.", "In its magnetic order, a distortion strains the crystal by up to 1.0%, which is averaged out in the structure that is given."]}, "run_times": {"this_property": ["r²SCAN single point (12 atoms, 72 k-points, spin-polarised, light settings): 17 s on 4 vCPUs (AMD EPYC).", "r²SCAN single point with exchange couplings (12 atoms, 432 k-points, spin-polarised): 8.4 min on 16 vCPUs (Intel Xeon).", "UppASD, classical Heisenberg Monte Carlo temperature scan with the model's ground state and spin waves (4 spins and 2,180 couplings per cell, supercells of some thousands of spins): 9.8 min on 2 vCPUs (AMD EPYC).", "Together these used 2.6 vCPU-hours."]}}